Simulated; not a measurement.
{"formula": "Sc2Nb4Si3C3", "space_group": "C2/c", "property": "electric field gradients and quadrupole couplings", "method": {"name": "r²SCAN", "program": "dft", "known_error": "In our tests on 74 crystals, 83 quadrupole couplings of various elements lay typically 10% from the measured ones, and within 25% four times in five, though small ones can be far off."}, "notes": ["The gradients are for atoms at rest. Vzz is the tensor's principal value of largest size. A coupling is the size of eQVzz/h, for the isotope's tabulated quadrupole moment Q (Stone, IAEA, INDC(NDS)-0833, 2021). A site's number counts its element's sites in the structure's order."], "values": {"sites": {"Sc": {"Vzz_1e21_V_per_m2": 0.64, "asymmetry": 0.26, "isotope": "45Sc", "quadrupole_coupling_size_MHz": 3.41, "highest_NQR_line_MHz": 0.726}, "Nb1": {"Vzz_1e21_V_per_m2": -1.91, "asymmetry": 0.68, "Vzz_axis": "at 63° to its shortest bond (to C)", "isotope": "93Nb", "quadrupole_coupling_size_MHz": 14.8, "highest_NQR_line_MHz": 2.37}, "Nb2": {"Vzz_1e21_V_per_m2": -2.14, "asymmetry": 0.4, "Vzz_axis": "at 66° to its shortest bond (to C)", "isotope": "93Nb", "quadrupole_coupling_size_MHz": 16.6, "highest_NQR_line_MHz": 2.73}, "Si1": {"Vzz_1e21_V_per_m2": -7.66, "asymmetry": 0.03}, "Si2": {"Vzz_1e21_V_per_m2": -7.56, "asymmetry": 0.02}, "C1": {"Vzz_1e21_V_per_m2": 0.65, "asymmetry": 0.43}, "C2": {"Vzz_1e21_V_per_m2": -0.48, "asymmetry": 0.61}}}, "structure": {"cell": {"a": 9.52, "b": 5.503, "c": 13.624, "beta": 103.82}, "sites": [["Sc", "8f", 0.0451, 0.0807, 0.8957], ["Nb", "8f", 0.1135, 0.4104, 0.0891], ["Nb", "8f", 0.2224, 0.4194, 0.4108], ["Si", "4e", 0, 0.5293, 0.25], ["Si", "8f", 0.1964, 0.1095, 0.2513], ["C", "4c", 0.25, 0.25, 0], ["C", "8f", 0.0847, 0.2537, 0.5001]], "relaxed_in": "r²SCAN", "starting_structure": "a calculated one from the Open Quantum Materials Database"}, "ground_state": {"method": "r²SCAN", "program": "dft", "energy_above_hull_meV_per_atom": 111, "magnetic_order": "none"}, "notes_on_the_results": {"notes": ["By Löwdin's projections, Nb1's d orbitals hold 4.18 electrons, and dxy + dx²−y² − (dxz + dyz)/2 − dz² is −0.06, with z along the axis of Vzz; Nb2's d orbitals hold 4.18 electrons, and dxy + dx²−y² − (dxz + dyz)/2 − dz² is −0.07, with z along the axis of Vzz. These counts move charge from anions to cations, so they compare only between sites with like neighbours, and to about 0.03 electron. A positive imbalance makes Vzz more positive, but uneven p orbitals, which aren't counted, often outweigh it.", "At Sc, Si1, Si2, C1 and C2, a coarser mesh of k-points may change the gradient by up to a quarter, or by 0.04 × 10²¹ V/m² where it is small."]}, "run_times": {"this_property": ["r²SCAN single point with electric field gradients, 2 runs (24 atoms): 18 s (576 k-points) and 23 s (300 k-points) on 16 vCPUs (AMD EPYC).", "r²SCAN single point (24 atoms, 300 k-points): 29 s on 16 vCPUs (Intel Xeon).", "Together these used 19 vCPU-minutes."]}}